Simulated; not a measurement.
{"formula": "WGa4", "space_group": "Im-3m", "property": "Bader charges", "method": {"name": "r²SCAN, with Bader's analysis of the density", "program": "our DFT code", "known_error": "In our tests on over 100 crystals, our DFT code's and VASP's mean charges of an element differed by 0.01 e in the median, and by about 0.3 e at most, in perchlorates, where our DFT code's match a calculation with all the electrons."}, "notes": ["A Bader charge is not an oxidation state: in a salt it's usually smaller, and in an alloy it also counts how the atoms share the space.", "Our own script averages the atoms' charges, and gives any maximum of the density on a bond between two like atoms of a non-metal or metalloid to those atoms.", "Electrons between the atoms, as in an electride, count as an atom's unless the density has a maximum there.", "The values leave out spin–orbit coupling."], "structure": {"cell": {"a": 5.844}, "sites": [["W", "2a", 0, 0, 0], ["Ga", "8c", 0.25, 0.25, 0.25]], "relaxed_in": "r²SCAN", "starting_structure": "a calculated one from the Alexandria database"}, "values": {"mean_charges_e": {"W": -0.14, "Ga": 0.03}, "mean_basin_volumes_Å3": {"W": 19.7, "Ga": 20.0}}, "ground_state": {"method": "r²SCAN", "program": "our DFT code", "energy_above_hull_meV_per_atom": 0, "magnetic_order": "none"}, "run_times": {"this_property": ["Our DFT code, r²SCAN single point with Bader charges (5 atoms, 10×10×10 k-mesh): 23 s on 4 vCPUs (AMD EPYC)."]}}